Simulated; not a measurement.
{"formula": "Cd2MnSbO6", "space_group": "C2/m", "property": "electric field gradients and quadrupole couplings", "method": {"name": "r²SCAN+U (U = 1.7 eV on Mn)", "program": "dft", "known_error": "In our tests on 74 crystals, none a known magnet or with a U, 83 quadrupole couplings lay typically 10% from the measured ones, but small ones can be far off, and in four salts with nearly degenerate d orbitals Fe's Mössbauer splittings were mostly 1.6 to 3 times too large."}, "notes": ["The gradients are for atoms at rest. Vzz is the tensor's principal value of largest size. A coupling is the size of eQVzz/h, for the isotope's tabulated quadrupole moment Q (Stone, IAEA, INDC(NDS)-0833, 2021). A site's number counts its element's sites in the structure's order.", "Spin–orbit coupling is left out, which can move the gradients at and beside Sb. In our tests it moved some heavy elements' by next to nothing, and Bi's in Bi₂Se₃ by over half.", "The gradients are those of the magnetic state, whose order, uneven filling of the orbitals or slight distortion can give a site a gradient or an asymmetry that the structure's symmetry forbids. Where it makes a site's atoms differ, the largest is given. An NQR line leaves out the hyperfine field of that order, which would split it.", "The remaining notes are on the crystal's structure and ground state.", "In our tests on oxides, the gap in r²SCAN with a U missed measured ones by 0.5 eV on average, and was about as often too wide as too narrow.", "r²SCAN+U can choose the wrong magnetic order, or give one to a crystal that really has none."], "caution": "The crystal's structure or ground state is in some doubt; see the notes after the results.", "values": {"sites": {"Cd": {"Vzz_1e21_V_per_m2": -9.5, "asymmetry": 0.3}, "Mn": {"Vzz_1e21_V_per_m2": -1.28, "asymmetry": 0.07, "isotope": "55Mn", "quadrupole_coupling_size_MHz": 10.2, "highest_NQR_line_MHz": 3.07}, "Sb": {"Vzz_1e21_V_per_m2": -11.9, "asymmetry": 0.05, "Vzz_axis": "towards a neighbouring O", "isotope": "121Sb", "quadrupole_coupling_size_MHz": 157, "highest_NQR_line_MHz": 47.0}, "O1": {"Vzz_1e21_V_per_m2": 9.23, "asymmetry": 0.72, "isotope": "17O", "quadrupole_coupling_size_MHz": 5.71, "highest_NQR_line_MHz": 1.58}, "O2": {"Vzz_1e21_V_per_m2": 7.97, "asymmetry": 0.14, "isotope": "17O", "quadrupole_coupling_size_MHz": 4.93, "highest_NQR_line_MHz": 1.47}}}, "structure": {"cell": {"a": 9.587, "b": 5.433, "c": 5.298, "beta": 121.87}, "sites": [["Cd", "4i", 0.2525, 0, 0.7781], ["Mn", "2a", 0, 0, 0], ["Sb", "2d", 0, 0.5, 0.5], ["O", "4i", 0.2703, 0, 0.3899], ["O", "8j", 0.0658, 0.2456, 0.8188]], "relaxed_in": "r²SCAN+U (U = 1.7 eV on Mn)", "starting_structure": "a calculated one from the Alexandria database"}, "ground_state": {"method": "r²SCAN+U", "program": "dft", "energy_above_hull_meV_per_atom": 34, "magnetic_order": "antiferromagnetic"}, "notes_on_the_results": {"notes": ["By Löwdin's projections, Sb's p orbital along the axis of Vzz holds 0.61 electrons, and the two across it 0.62 each on average. These counts move charge from anions to cations, so they compare only between sites with like neighbours, and to about 0.03 electron. In our tests an imbalance of under 0.2 electron followed the gradient poorly.", "The remaining notes are on the crystal's structure and ground state.", "The electrons with a U may settle in several states, and this is the lowest that a search found in this cell."]}, "run_times": {"this_property": ["r²SCAN+U single point with electric field gradients (20 atoms, 192 k-points, spin-polarised): 50 s on 16 vCPUs (Intel Xeon).", "r²SCAN+U single point (20 atoms, 192 k-points, spin-polarised): 66 s on 16 vCPUs (Intel Xeon).", "Together these used 31 vCPU-minutes."]}}